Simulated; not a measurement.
{"formula": "Ba2SrO3", "space_group": "P-3m1", "property": "relaxed structure and formation energy", "method": {"name": "r²SCAN", "program": "dft", "known_error": "On oxides and halides in our tests, it missed measured formation enthalpies by 0.07 eV per atom and volumes by 1% on average. Its competing phases and elements may have used any of our builds. Put on one zero, their energies agreed within 0.13 meV per atom in nine of ten, but about one magnetic run in fifty ended in another state."}, "notes": ["A learned potential took the relaxation's first steps, and DFT finished it. No distortion of lower symmetry was looked for, except any that an order of spins or orbitals brings, so the crystal may be unstable against one.", "The hull is built from a list of measured and predicted phases of these elements, in the same method. Most of those were relaxed by a learned potential and then loosely by DFT, which in a few left the potential's cell as it was.", "A label such as O1 counts that element's sites, in the structure's order.", "The formation energy is relative to bcc Ba, fcc Sr (ferromagnetic in r²SCAN, unlike the real metal; the moments lower that metal by about 8 meV per Sr atom) and O₂ molecules.", "The gap in r²SCAN is typically 20 to 30% too narrow, by our tests."], "structure": {"cell": {"a": 3.822, "c": 9.419}, "sites": [["Ba", "2d", "1/3", "2/3", 0.3265], ["Sr", "1a", 0, 0, 0], ["O", "1b", 0, 0, 0.5], ["O", "2d", "1/3", "2/3", 0.8467]], "relaxed_in": "r²SCAN", "before_relaxation": {"source": "a calculated one from the Open Quantum Materials Database", "space_group": "P-3m1", "cell": {"a": 3.817, "c": 9.377}, "sites": [["Ba", "2d", "1/3", "2/3", 0.3258], ["Sr", "1a", 0, 0, 0], ["O", "1b", 0, 0, 0.5], ["O", "2d", "1/3", "2/3", 0.8482]]}}, "values": {"formation_energy_eV_per_atom": -2.811, "energy_above_hull_meV_per_atom": 21, "cohesive_energy_eV_per_atom": 5.21, "band_gap_eV": 2.77, "gap_is_direct": true, "least_direct_gap_eV": 2.77, "density_g_per_cm3": 5.72, "volume_Å3_per_atom": 19.86, "magnetic_order": "none", "dimensions_of_bonding": 3, "is_polar": false, "nearest_neighbours_Å": {"Sr–O": 2.64, "Ba–O": 2.74}, "neighbours": {"Ba": "6 O (3 at 2.74 and 3 at 2.75 Å) [BaO₆ octahedron]", "Sr": "6 O at 2.64 Å [SrO₆ octahedron]", "O1": "6 Ba at 2.75 Å", "O2": "3 Sr at 2.64 Å and 3 Ba at 2.74 Å"}, "shortest_distances_of_other_pairs_Å": {"Ba–Sr": 3.79, "Ba–Ba": 3.82, "Sr–Sr": 3.82}, "lowest_mixture_of_other_formulas": [{"formula": "BaO", "space_group": "Fm-3m", "share_of_atoms": 0.667, "formation_energy_eV_per_atom": -2.759, "structure_is_from": "the Materials Project"}, {"formula": "SrO", "space_group": "Fm-3m", "share_of_atoms": 0.333, "formation_energy_eV_per_atom": -2.976, "structure_is_from": "the Materials Project"}], "energy_above_that_mixture_meV_per_atom": 21}, "notes_on_the_results": {"notes": ["Through its 6 O, Ba shares edges with 9 Ba and 3 Sr, and corners with 3 Ba (Ba–O–Ba 180°) and 3 Sr. Through its 6 O, Sr shares edges with 6 Ba and 6 Sr, and corners with 6 Ba.", "Another structure of this formula, one from Alexandria in space group Fddd, lies 1 meV per atom below the crystal, which counts as a tie, and has nearly the same volume.", "No moments survive from a start with parallel spins.", "The band gap is direct, at M."]}, "run_times": {"relaxation_and_ground_state": ["The learned potential PET-MAD, first guess at the structure, which DFT may not use (6 atoms): 13 s on 4 vCPUs (AMD EPYC).", "r²SCAN single point, 2 runs (6 atoms): 7 s (72 k-points, spin-polarised) and 9 s (400 k-points) on 4 vCPUs (AMD EPYC).", "r²SCAN relaxation (6 atoms, 72 k-points, 4 steps): 7 s on 4 vCPUs (AMD EPYC).", "r²SCAN single point with band energies, 3 runs (6 atoms, 72 k-points): from 6 s (bands at 30 k-points) to 10 s (bands at 99 k-points) on 4 vCPUs (AMD EPYC), summing to 23 s.", "Together these used 3.9 vCPU-minutes."]}}